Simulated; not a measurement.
{"formula": "TlInBr3", "space_group": "P2_1/c", "property": "Bader charges", "method": {"name": "r²SCAN+rVV10, with Bader's analysis of the density", "program": "our DFT code", "known_error": "In our tests on over 100 crystals, our DFT code's and VASP's mean charges of an element differed by 0.01 e in the median, and by about 0.3 e at most, in perchlorates, where our DFT code's match a calculation with all the electrons."}, "notes": ["A Bader charge is not an oxidation state: in a salt it's usually smaller, and in an alloy it also counts how the atoms share the space.", "Our own script averages the atoms' charges, and gives any maximum of the density on a bond between two like atoms of a non-metal or metalloid to those atoms.", "The values leave out spin–orbit coupling.", "The remaining notes are on the crystal's structure and ground state.", "Without spin–orbit coupling, the gap in r²SCAN+rVV10 of a halide of Tl or Pb is typically about 10% too narrow."], "caution": "The crystal's structure or ground state is in some doubt; see the notes after the results.", "values": {"mean_charges_e": {"Tl": 0.71, "In": 1.0, "Br": -0.57}, "mean_basin_volumes_Å3": {"Tl": 32.8, "In": 23.0, "Br": 39.5}}, "structure": {"cell": {"a": 7.441, "b": 9.045, "c": 12.039, "beta": 120.63}, "sites": [["Tl", "4e", 0.2951, 0.1337, 0.2513], ["In", "4e", 0.3439, 0.5982, 0.432], ["Br", "4e", 0.07, 0.0059, 0.7108], ["Br", "4e", 0.1478, 0.6891, 0.5422], ["Br", "4e", 0.5335, 0.6668, 0.9171]], "relaxed_in": "r²SCAN+rVV10", "starting_structure": "a calculated one from the Alexandria database"}, "ground_state": {"method": "r²SCAN+rVV10", "program": "our DFT code", "energy_above_hull_meV_per_atom": 46, "magnetic_order": "none"}, "notes_on_the_results": {"notes": ["The remaining notes are on the crystal's structure and ground state.", "The crystal's relaxation moved far from the starting structure.", "Started from a learned potential's guess instead, DFT relaxes the crystal into another form, with space group P2_1/c and 33.38 Å³ per atom, which is 25 meV per atom lower.", "The crystal lies 46 meV per atom above another structure of this formula, one built by analogy with a form of KInBr₃, in space group P-3."]}, "run_times": {"this_property": ["Our DFT code, r²SCAN+rVV10 single point with Bader charges (20 atoms, 60 k-points): 10 s on 16 vCPUs (AMD EPYC)."]}}